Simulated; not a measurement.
{"formula": "K2Sn2O3", "space_group": "R-3m", "property": "electric field gradients and quadrupole couplings", "method": {"name": "r²SCAN", "program": "dft", "known_error": "In our tests on 74 crystals, 83 quadrupole couplings of various elements lay typically 10% from the measured ones, and within 25% four times in five, though small ones can be far off."}, "notes": ["The gradients are for atoms at rest. Vzz is the tensor's principal value of largest size. A coupling is the size of eQVzz/h, for the isotope's tabulated quadrupole moment Q (Stone, IAEA, INDC(NDS)-0833, 2021). A site's number counts its element's sites in the structure's order.", "Spin–orbit coupling is left out, which can move the gradients at and beside Sn. In our tests it moved some heavy elements' by next to nothing, and Bi's in Bi₂Se₃ by over half.", "The remaining notes are on the crystal's structure and ground state.", "The gap in r²SCAN is typically 20 to 30% too narrow, by our tests.", "With spin–orbit coupling a gap in r²SCAN is usually too narrow, so it needn't be nearer the real one than the gap without."], "caution": "The crystal's structure or ground state is in some doubt; see the notes after the results.", "structure": {"cell": {"a": 6.014, "c": 14.265}, "sites": [["K", "3a", 0, 0, 0], ["K", "3b", 0, 0, 0.5], ["Sn", "6c", 0, 0, 0.2416], ["O", "9d", 0.5, 0, 0.5]], "relaxed_in": "r²SCAN", "starting_structure": "a measured one from the Crystallography Open Database"}, "values": {"sites": {"K1": {"Vzz_1e21_V_per_m2": -3.22, "asymmetry": 0.0, "Vzz_axis": "along c", "isotope": "39K", "quadrupole_coupling_size_MHz": 4.69, "highest_NQR_line_MHz": 2.35}, "K2": {"Vzz_1e21_V_per_m2": 1.82, "asymmetry": 0.0, "Vzz_axis": "along c", "isotope": "39K", "quadrupole_coupling_size_MHz": 2.66, "highest_NQR_line_MHz": 1.33}, "Sn": {"Vzz_1e21_V_per_m2": -22.4, "asymmetry": 0.0}, "O": {"Vzz_1e21_V_per_m2": 9.22, "asymmetry": 0.13, "isotope": "17O", "quadrupole_coupling_size_MHz": 5.71, "highest_NQR_line_MHz": 1.71}}}, "ground_state": {"method": "r²SCAN", "program": "dft", "energy_above_hull_meV_per_atom": 5, "magnetic_order": "none"}, "notes_on_the_results": {"notes": ["The remaining notes are on the crystal's structure and ground state.", "The crystal lies 5 meV per atom above another structure of this formula, one from the Materials Project in space group I2_13."]}, "run_times": {"this_property": ["r²SCAN single point with electric field gradients (7 atoms, 7×7×7 k-mesh): 7 s on 4 vCPUs (AMD EPYC)."]}}